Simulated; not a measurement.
{"formula": "CsTlFeBr4", "space_group": "P2_1/m", "property": "orbital make-up of the electronic states", "method": {"name": "r²SCAN+U+rVV10 (U = 2.5 eV on Fe), with Löwdin's projections of the states", "program": "our DFT code", "known_error": "In our tests on eleven compounds of Cr to Ni, VASP's U, which acts on other orbitals than our DFT code's, gave the d states 1 to 9 points more of the valence edge, in one made the lowest empty state another band's, and moved the d states' centre up by up to 0.4 eV and the anion's p down by up to 0.6 in the five where those were compared, while another choice of orbitals often changes a share by 10 to 60% of itself."}, "notes": ["Our DFT code projects the states on free atoms' orbitals, made orthogonal by Löwdin's method, and our own script averages over energy, so counts and shares are approximate.", "A shell's centre is the mean energy of the middle 80% of its filled states, over all its element's atoms, and its marks are the means around their 10% and 90% points. Its count includes its share of the bonds, so a formally empty shell has one too.", "Energies are from the valence-band top, and states are counted down to −12 eV, or −17 for Cs 5p, Tl 6s, Tl 6p and Br 4p. A shell may have gaps between its marks, so its centre is a mean and needn't be a level. Weight in a distant band can pull a mark far out, and the centre too.", "The U lowers the filled states of the shell that it acts on and raises the empty ones, so these figures depend on its size.", "The shares of the highest filled and the lowest empty state are means over any states that are degenerate with them. Those within 0.3 eV can differ, since a flatter band nearby can outweigh that state.", "The rest of the states lies in shells that aren't named, such as most elements' outer s, or in no orbital, as between the atoms. Most metals' empty p shells aren't projected on, so their neighbours' counts and shares take in part of that weight.", "The empty d shell of Cs isn't projected on, so the other atoms' shares take in part of that weight.", "These states are calculated without spin–orbit coupling, which would split Br 4p, Cs 5p and Tl 6p.", "The remaining notes are on the crystal's structure and ground state.", "In our tests on five chlorides and bromides, the gap in r²SCAN with a U was up to 1.5 eV too narrow.", "r²SCAN+U+rVV10 can choose the wrong magnetic order, or give one to a crystal that really has none."], "caution": "The crystal's structure or ground state is in some doubt; see the notes after the results.", "structure": {"cell": {"a": 6.782, "b": 7.436, "c": 10.322, "beta": 112.11}, "sites": [["Cs", "2e", 0.1701, 0.25, 0.4042], ["Tl", "2e", 0.3149, 0.25, 0.9742], ["Fe", "2e", 0.6767, 0.25, 0.7873], ["Br", "2e", 0.8781, 0.25, 0.042], ["Br", "2e", 0.9114, 0.25, 0.6584], ["Br", "4f", 0.4412, 0.5115, 0.729]], "relaxed_in": "r²SCAN+U+rVV10 (U = 2.5 eV on Fe)", "starting_structure": "a calculated one from the Alexandria database"}, "values": {"filled_shells": {"Cs 5p": {"electrons_per_atom": 6.0, "centre_eV": -7.42, "lower_mark_eV": -7.5, "upper_mark_eV": -7.3}, "Tl 6s": {"electrons_per_atom": 2.0, "centre_eV": -3.87, "lower_mark_eV": -5.2, "upper_mark_eV": -0.9}, "Tl 6p": {"electrons_per_atom": 0.8, "centre_eV": null, "lower_mark_eV": null, "upper_mark_eV": -1.5}, "Fe 3d": {"electrons_per_atom": 6.3, "centre_eV": -3.69, "lower_mark_eV": -5.1, "upper_mark_eV": -0.5}, "Br 4p": {"electrons_per_atom": 5.6, "centre_eV": -2.0, "lower_mark_eV": -3.8, "upper_mark_eV": -1.0}}, "shares_within_0.3_eV_of_the_valence_band_top_percent": {"Fe 3d": 69, "Br 4p": 28, "Tl 6p": 1, "Tl 6s": 1, "the rest": 1}, "shares_within_0.3_eV_of_the_conduction_band_bottom_percent": {"Fe 3d": 84, "Br 4p": 7, "Tl 6p": 3, "the rest": 5}, "shares_of_the_highest_filled_state_percent": {"Fe 3d": 67, "Br 4p": 31, "Tl 6s": 1, "the rest": 1}, "shares_of_the_lowest_empty_state_percent": {"Fe 3d": 91, "Br 4p": 5, "Tl 6p": 1, "the rest": 3}}, "ground_state": {"method": "r²SCAN+U+rVV10", "program": "our DFT code", "energy_above_hull_meV_per_atom": 39, "magnetic_order": "antiferromagnetic"}, "notes_on_the_results": {"notes": ["Part of Tl 6p lies far down, among the s bands, which pull its lower mark down to −14.4 eV, and can pull its centre too, which comes out at −4.34 eV, so neither is given as a value.", "The highest energy at which Cs 5p holds most of the states is −7.30 eV, and the next band begins 2.00 eV above that.", "The remaining notes are on the crystal's structure and ground state.", "The electrons with a U may settle in several states, and this is the lowest that a search found in this cell."]}, "run_times": {"this_property": ["Our DFT code, r²SCAN+U+rVV10 single point with density of states (28 atoms, 3×3×3 k-mesh, 6×6×6 k-mesh for the density of states, spin-polarised): 5.3 min on 16 vCPUs (Intel Xeon)."]}}